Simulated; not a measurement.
{"formula": "CrAu14Zn", "space_group": "Amm2", "property": "orbital make-up of the electronic states", "method": {"name": "r²SCAN, with Löwdin's projections of the states", "program": "our DFT code", "known_error": "In our tests on 61 crystals, our DFT code and VASP agreed within 0.05 eV on a centre and 1 point on a share nine times in ten, but another choice of orbitals often changes a share by 10 to 60% of itself, and typically moves a centre by 0.1 eV, or by 0.3 for an early metal's d and 0.7 for a metal's p."}, "notes": ["Our DFT code projects the states on free atoms' orbitals, made orthogonal by Löwdin's method, and our own script averages over energy, so counts and shares are approximate.", "A shell's centre is the mean energy of the middle 80% of its filled states, over all its element's atoms, and its marks are the means around their 10% and 90% points. Its count includes its share of the bonds, so a formally empty shell has one too.", "In our tests against measurement (in arXiv:1505.05245 and arXiv:2007.11150), r²SCAN put the d states of Zn and Cd 1.6 to 3.2 eV too high.", "Energies are from the Fermi level, and states are counted down to −12 eV, or −17 for Cr 3d and Zn 3d. A shell may have gaps between its marks, so its centre is a mean and needn't be a level. Weight in a distant band can pull a mark far out, and the centre too.", "Densities of states are of both spins, and are converged to about 5%, except beside narrow peaks and in dips. Those at the Fermi level are averaged over about 0.1 eV, so beside a steep edge they take in its tail.", "These states are calculated without spin–orbit coupling, which would split Au 5d.", "The remaining notes are on the crystal's structure and ground state.", "r²SCAN puts the magnetic metals Cr, Fe and Co too low in energy beside many of their compounds, so one that has been made can seem unstable, most of all where that element is among its competing phases.", "A non-collinear magnetic order, of which none was calculated, may be lower.", "r²SCAN can give a metal moments that are too large, or that the real one lacks, and can choose the wrong order."], "caution": "Some of these results are doubtful; see the notes after them.", "values": {"filled_shells": {"Cr 3d": {"electrons_per_atom": 5.0, "centre_eV": -1.66, "lower_mark_eV": -4.9, "upper_mark_eV": -0.7}, "Au 5d": {"electrons_per_atom": 9.8, "centre_eV": -4.41, "lower_mark_eV": -6.4, "upper_mark_eV": -2.4}, "Zn 3d": {"electrons_per_atom": 10.0, "centre_eV": -7.71, "lower_mark_eV": -7.8, "upper_mark_eV": -6.8}}, "states_at_the_fermi_level_per_eV_per_atom": 0.31, "mean_states_per_eV_per_atom_in_ranges_from_the_fermi_level": {"−1.5 to 0 eV": 0.43, "−0.3 to 0 eV": 0.27, "0 to 0.3 eV": 0.28, "0 to 1.5 eV": 0.29}, "shares_at_the_fermi_level_percent": {"Au 5d": 26, "Cr 3d": 8, "the rest": 66}, "states_at_the_fermi_level_per_eV_per_atom_of_its_element": {"Cr 3d": 0.37, "Au 5d": 0.091, "Zn 3d": 0.005}}, "structure": {"cell": {"a": 9.499, "b": 5.866, "c": 9.908}, "sites": [["Cr", "2a", 0, 0, 0], ["Au", "2b", 0.5, 0, 0.1605], ["Au", "2b", 0.5, 0, 0.6606], ["Au", "4c", 0.2455, 0, 0.3309], ["Au", "4c", 0.2484, 0, 0.8315], ["Au", "4d", 0, 0.2498, 0.7521], ["Au", "4e", 0.5, 0.2487, 0.4121], ["Au", "8f", 0.24, 0.2487, 0.578], ["Zn", "2a", 0, 0, 0.5017]], "relaxed_in": "r²SCAN", "starting_structure": "a calculated one from the Alexandria database"}, "ground_state": {"method": "r²SCAN", "program": "our DFT code", "energy_above_hull_meV_per_atom": 30, "magnetic_order": "ferromagnetic"}, "notes_on_the_results": {"notes": ["Within 1.5 eV of the Fermi level the density of states, per eV and atom and averaged over about 0.1 eV, is highest (0.59) at −1.25 eV. Within 1.5 eV of the Fermi level it is lowest (0.23) at −0.30 eV.", "The rest of the states lies in shells that aren't named, such as most elements' outer s, or in no orbital, as between the atoms. At the Fermi level it is so large that the named shells are a poor description. Most metals' empty p shells aren't projected on, so their neighbours' counts and shares take in part of that weight."]}, "run_times": {"this_property": ["Our DFT code, r²SCAN single point with density of states, 2 runs (16 atoms, 1,183-point k-mesh for the density of states, spin-polarised): 8.0 min (196 k-points) and 12 min (726 k-points) on 16 vCPUs (Intel Xeon)."]}}